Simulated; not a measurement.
{"formula": "La3CuSiS7", "space_group": "P6_3", "property": "spin–orbit splittings at the band edges", "method": {"name": "r²SCAN with spin–orbit coupling", "program": "dft", "known_error": "In our tests on 11 semiconductors with no atom heavier than tellurium, r²SCAN's split-off energies were typically 5% under the measured ones (in Carrier and Wei, arXiv:cond-mat/0403409), while its gaps are usually too narrow, and its spin splittings have had only one test against measurement (Sakano et al., arXiv:1205.3005)."}, "notes": ["The bands, and so the gap, were made self-consistent with spin–orbit coupling, with no atom moved.", "Coordinates of k are in the reciprocal axes of the conventional cell.", "The remaining notes are on the crystal's structure and ground state.", "r²SCAN puts Cu's and Ag's filled d levels too high, so such a compound's gap is typically 0.6 to 1.1 eV too narrow, and can close."], "structure": {"cell": {"a": 10.358, "c": 5.851}, "sites": [["La", "6c", 0.1233, 0.3568, 0], ["Cu", "2a", 0, 0, 0.0223], ["Si", "2b", "1/3", "2/3", 0.4138], ["S", "2b", "1/3", "2/3", 0.7732], ["S", "6c", 0.0843, 0.2466, 0.5135], ["S", "6c", 0.1161, 0.5899, 0.2752]], "relaxed_in": "r²SCAN", "starting_structure": "a calculated one from the Materials Project"}, "values": {"r²SCAN_gap_without_the_coupling_eV": 2.03, "r²SCAN_gap_with_the_coupling_eV": 2.01, "valence_top_at": "near k = (0, 0, 0.25)", "conduction_bottom_at": "K", "valence_spin_splitting_meV": 26, "conduction_spin_splitting_meV": 0}, "ground_state": {"method": "r²SCAN", "program": "dft", "energy_above_hull_meV_per_atom": 0, "magnetic_order": "none"}, "notes_on_the_results": {"notes": ["Without the coupling, neither edge is a threefold level that lies clear of the other bands, so no split-off energy is given.", "Spins at the valence edge: the band's two branches lie 26 meV apart, with their spins along [0 0 1]. The edge is a valley away from the k-points at which time reversal makes them meet, so it has no linear coefficient. Of such points the band comes nearest to the edge at A, 37 meV lower, near which its branches part by 2αk, with α of 0.30 eV Å along [0 0 1] and next to nothing across it.", "Spins at the conduction edge: the band's two branches lie within 1 meV of each other. The edge is a valley away from the k-points at which time reversal makes them meet, so it has no linear coefficient."]}, "run_times": {"this_property": ["r²SCAN+SOC single point with band energies (24 atoms, 36 k-points, with a search for the band edges over many further k-points): 1.9 min on 16 vCPUs (AMD EPYC)."]}}